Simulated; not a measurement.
{"formula": "C6H18I2N2", "space_group": "P2_1/c", "property": "Bader charges", "method": {"name": "r²SCAN+rVV10, with Bader's analysis of the density", "program": "our DFT code", "known_error": "In our tests on over 100 crystals, our DFT code's and VASP's mean charges of an element differed by 0.01 e in the median, and by about 0.3 e at most, in perchlorates, where our DFT code's match a calculation with all the electrons."}, "notes": ["Sites are numbered by element in the order of the structure's list, and are given only where an element's atoms differ by 0.05 e or more.", "A Bader charge is not an oxidation state: in a salt it's usually smaller, and in an alloy it also counts how the atoms share the space.", "Our own script averages the atoms' charges, and gives any maximum of the density on a bond between two like atoms of a non-metal or metalloid to those atoms.", "The values leave out spin–orbit coupling.", "The remaining notes are on the crystal's structure and ground state.", "In a crystal of molecules, the gap in r²SCAN+rVV10 was typically 35 to 45% narrower than by G₀W₀ in our tests.", "With spin–orbit coupling a gap in r²SCAN+rVV10 is usually too narrow, so it needn't be nearer the real one than the gap without."], "structure": {"cell": {"a": 4.779, "b": 12.565, "c": 9.756, "beta": 90.5}, "sites": [["C", "4e", 0.0291, 0.0581, 0.3192], ["C", "4e", 0.0768, 0.0195, 0.0638], ["C", "4e", 0.1056, 0.5135, 0.3094], ["H", "4e", 0.1015, 0.5438, 0.0916], ["H", "4e", 0.1215, 0.7139, 0.2067], ["H", "4e", 0.1476, 0.1014, 0.0462], ["H", "4e", 0.1533, 0.2035, 0.4017], ["H", "4e", 0.1598, 0.0694, 0.7874], ["H", "4e", 0.2, 0.199, 0.2334], ["H", "4e", 0.2356, 0.0239, 0.3387], ["H", "4e", 0.2659, 0.5285, 0.5802], ["H", "4e", 0.3041, 0.5549, 0.3287], ["N", "4e", 0.0661, 0.1762, 0.311], ["I", "4e", 0.4448, 0.7035, 0.9165]], "relaxed_in": "r²SCAN+rVV10", "starting_structure": "a measured one from the Crystallography Open Database"}, "values": {"mean_charges_e": {"C": 0.1, "H": 0.17, "N": -1.12, "I": -0.72}, "charges_of_unlike_sites_e": {"C1": 0.27, "C2": 0.02, "C3": 0.02, "H1": 0.06, "H2": 0.46, "H3": -0.01, "H4": 0.46, "H5": 0.02, "H6": 0.46, "H7": 0.06, "H8": 0.0, "H9": 0.01}, "mean_basin_volumes_Å3": {"C": 8.3, "H": 5.8, "N": 13.1, "I": 55.8}}, "ground_state": {"method": "r²SCAN+rVV10", "program": "our DFT code", "energy_above_hull_meV_per_atom": 54, "magnetic_order": "none"}, "run_times": {"this_property": ["Our DFT code, r²SCAN+rVV10 single point with Bader charges (56 atoms, 64 k-points): 28 s on 16 vCPUs (Intel Xeon)."]}}